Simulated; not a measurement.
{"conductor": "Mo (bcc)", "boundary": "Σ11 (113)[1-10] symmetric tilt boundary", "disorientation_deg": 50.5, "guest": "Cl", "series": ["The resistance that guests add to the Σ11 (113)[1-10] symmetric tilt boundary of Mo (bcc)", "The resistance that Cl adds to conductors' grain boundaries"], "method": "Landauer transmission at zero bias between two semi-infinite perfect crystals, from plane-wave PAW DFT in our DFT code, in r²SCAN, PBEsol and LAK (the meta-GGA of Lebeda, Aschebrock and Kümmel), all on one structure. The junction's potential comes from a slab of 105 atoms, with about 15 Å or more of each crystal, k-points that span 38 Å or more, a Gaussian smearing of 0.1 eV and no search for lower electronic states. Each crystal's potential comes from a bulk run of its own. The plane waves fade out smoothly around 450 eV in r²SCAN, 390 eV in PBEsol and 570 eV in LAK. The conductance per area, G, is averaged over the electrons' energies at 300 K, with the atoms at rest, and is summed over 755 inequivalent k-points in r²SCAN, which the program refined. With G₁ and G₂ the perfect crystals' ballistic conductances, the specific resistance is 1/G − (1/G₁ + 1/G₂)/2, a formula that takes the arriving electrons' directions to be randomised. 1 fΩ m² is 10⁻¹⁵ Ω m². Those sizes and methods are of the cell with 3.04 guests per nm². The clean boundary has the same cutoffs, in its own repeat.", "structure_found_by": "The clean boundary is flat, ordered and at 0 K. 5,109 trials on interatomic potentials, ranked by the learned potential PET-MAD, proposed its forms. r²SCAN relaxed the best in a periodic bicrystal, whose boundaries are about 14 Å apart, and this is the lowest that ended soundly, or the simplest that ties with it. It was then set between two perfect crystals at r²SCAN's lattice, which were held at the offset of that bicrystal's grains, and r²SCAN relaxed the 19 Å between them again, in a slab with about 7 Å or more of each. At 1.01 guests per nm², a learned potential proposed the guest's sites, r²SCAN relaxed 6 of them, and the lowest sound one was taken. Each denser cell starts from that site in a smaller repeat, with no new search, so it needn't be the lowest form at its coverage, and whether it would form wasn't calculated. Every cell was relaxed as a bicrystal with guests at one of its two boundaries, whose grains could part and slide, and then between perfect crystals as the clean one was. The guests are an ordered array, and not a random one. The dilute guest had no moment over 0.1 μB, so no cell has spin.", "tests": "On 15 ordered grain boundaries in 11 conductors, 25 Å of each crystal in the slab changed the resistance by at most 0.5%. Relaxing a region about 10 Å thicker around each of those boundaries changed its resistance by at most 2%. As a second code, SIESTA with TBtrans repeated 200 of our smaller ordered boundaries in PBEsol, on the same structures and by the same formula. Of those, 95 had a guest, and 183 were drawn at random. It gave no result on 2 more. Our DFT code's whole resistance differed from SIESTA's by a median 1.3%, and by at most 20%. In seven null tests, in which the guest was the host's own atom in a shaken supercell, the resistance came within 1.5% of the clean boundary's, and our margin for a real change is twice that. Without the refined run, what the guests add in the main method moved by a median 0.2% of the clean boundary's resistance, and by at most 3%, in 51 cells of 19 cases. A null test at copper's coherent twin was then 3.6% off, so without that run the margin is 7% at a boundary that reflects under a tenth.", "lab_check": "We found no usable measurement of what a known amount of an impurity adds to a boundary's resistance. On elemental metals' clean boundaries this method missed its lab check, as in earlier studies, since real polycrystals resisted up to several times as much.", "the_dilute_site": {"about": "In r²SCAN, PBEsol and RPBE, on r²SCAN's structures, scaled to each method's lattice, at a fixed length and at 0 K. A negative energy favours the boundary over the guest's lowest site in the bulk. In 20 tests, twice the area moved such an energy by about 0.04 eV on average (3 to 6% of the mean size), and by 0.2 eV at most. The lab check above isn't of these energies.", "sort": "an added atom", "distance_from_the_boundary's_plane_A": 0.18, "segregation_energy_eV": {"r²SCAN": -2.59, "PBEsol": -2.28, "RPBE": -2.2}}, "by_coverage": [{"guests_per_nm2": 1.01, "guests'_spacing_along_their_rows_and_between_those_A": [10.0, 9.9], "doubts": ["Some of these results are doubtful; see the notes after them."], "results": {"r²SCAN": {"specific_resistance_fOhm_m2": 0.944, "conductance_per_fOhm_m2": 0.567, "perfect_crystal's_ballistic_conductance_per_fOhm_m2": 1.22, "percent_of_channels_reflected": 53.5, "program's_estimate_of_the_k_sum's_error_in_the_conductance_percent": 0.9}, "PBEsol": {"specific_resistance_fOhm_m2": 0.895, "conductance_per_fOhm_m2": 0.5922, "perfect_crystal's_ballistic_conductance_per_fOhm_m2": 1.26, "percent_of_channels_reflected": 53.0, "program's_estimate_of_the_k_sum's_error_in_the_conductance_percent": 0.8}, "LAK": {"specific_resistance_fOhm_m2": 1.01, "conductance_per_fOhm_m2": 0.5378, "perfect_crystal's_ballistic_conductance_per_fOhm_m2": 1.18, "percent_of_channels_reflected": 54.2, "program's_estimate_of_the_k_sum's_error_in_the_conductance_percent": 0.8}}, "clean_boundary's_specific_resistance_fOhm_m2": {"r²SCAN": 0.858, "PBEsol": 0.817, "LAK": 0.91}, "added_resistance_fOhm_m2": {"r²SCAN": 0.086, "PBEsol": 0.078, "LAK": 0.099}, "added_as_percent_of_the_clean": {"r²SCAN": 10, "PBEsol": 10, "LAK": 11}, "agreement": "All 3 methods with a value have it raise the resistance, by 10% to 11%.", "in_r²SCAN": {"guest's_neighbours_within_1.25_times_its_shortest_bonds_A": {"Mo": [2.33, 2.45, 2.46, 2.47, 2.55, 2.57, 2.95]}, "widening_over_the_clean_boundary_A": 0.1, "grains'_slide_from_the_start_A": 0.1, "largest_change_in_a_distance_under_3.5_A_from_the_start_A": 0.24, "guest's_Bader_charge_e": -0.9}, "notes_on_the_results": {"doubts": ["In r²SCAN and PBEsol and LAK this cell or the clean one lacks the second, refined self-consistent run, so their difference is less sure.", "In the transmission's longer slab r²SCAN leaves a force of 0.15 eV/Å on a relaxed atom."]}}, {"guests_per_nm2": 3.04, "guests'_spacing_along_their_rows_and_between_those_A": [4.5, 7.4], "doubts": ["Some of these results are doubtful; see the notes after them."], "results": {"r²SCAN": {"specific_resistance_fOhm_m2": 1.26, "conductance_per_fOhm_m2": 0.4815, "perfect_crystal's_ballistic_conductance_per_fOhm_m2": 1.22, "percent_of_channels_reflected": 60.5, "program's_estimate_of_the_k_sum's_error_in_the_conductance_percent": 0.8}, "PBEsol": {"specific_resistance_fOhm_m2": 1.18, "conductance_per_fOhm_m2": 0.5054, "perfect_crystal's_ballistic_conductance_per_fOhm_m2": 1.26, "percent_of_channels_reflected": 59.8, "program's_estimate_of_the_k_sum's_error_in_the_conductance_percent": 0.8}, "LAK": {"specific_resistance_fOhm_m2": 1.35, "conductance_per_fOhm_m2": 0.4554, "perfect_crystal's_ballistic_conductance_per_fOhm_m2": 1.18, "percent_of_channels_reflected": 61.3, "program's_estimate_of_the_k_sum's_error_in_the_conductance_percent": 0.9}}, "clean_boundary's_specific_resistance_fOhm_m2": {"r²SCAN": 0.858, "PBEsol": 0.817, "LAK": 0.91}, "added_resistance_fOhm_m2": {"r²SCAN": 0.399, "PBEsol": 0.367, "LAK": 0.435}, "added_as_percent_of_the_clean": {"r²SCAN": 47, "PBEsol": 45, "LAK": 48}, "agreement": "All 3 methods with a value have it raise the resistance, by 45% to 48%.", "in_r²SCAN": {"guest's_neighbours_within_1.25_times_its_shortest_bonds_A": {"Mo": [2.33, 2.38, 2.44, 2.45, 2.61, 2.89]}, "widening_over_the_clean_boundary_A": 0.45, "grains'_slide_from_the_start_A": 0.48, "largest_change_in_a_distance_under_3.5_A_from_the_start_A": 1.5, "guest's_Bader_charge_e": -0.9}, "notes_on_the_results": {"doubts": ["From its start at the searched site the grains slid by 0.5 Å, and neighbours' distances changed by up to 1.5 Å. So the boundary has changed its form, and the added resistance includes that.", "In r²SCAN and PBEsol and LAK this cell or the clean one lacks the second, refined self-consistent run, so their difference is less sure.", "In the transmission's longer slab r²SCAN leaves a force of 0.17 eV/Å on a relaxed atom."]}}], "the_boundary": {"about": "In r²SCAN, for the clean boundary in the periodic bicrystal. A bond joins atoms within 3.8 Å. An atom is disturbed if its neighbours lie, as a root mean square, over a tenth of the shortest bond from their places in either grain.", "lattice_constants_A": [3.151, 3.151, 3.151], "energy_J_m2": 2.032, "excess_volume_A3_per_A2": 0.28, "repeat's_area_A2": 32.9, "the_boundary's_plane_is": "no mirror or glide plane", "disturbed_atoms_per_nm2": 27.3, "net_bonds_missing_per_nm2": 12.1, "shortest_distances_A": {"bicrystal": {"Mo–Mo": 2.47}, "bulk": {"Mo–Mo": 2.73}}}, "structure_at_3.04_guests_per_nm2": {"guest's_place_among_the_atoms_between_counted_from_0": 22, "repeat_in_the_plane_A": [[4.4559, 0.0, 0.0], [-2.2279, 7.3892, 0.0]], "lower_crystal": {"fills_the_heights_below_A": 3.89, "vectors_A": [[-4.4559, 0.0, 0.0], [-2.2279, -7.3892, 0.0], [0.0, -2.687, 0.475]], "atoms_A": [["Mo", 1.121, 3.742, 6.978]]}, "atoms_between_A": [["Mo", 1.121, 5.086, 4.117], ["Mo", 1.119, 2.399, 4.593], ["Mo", -1.107, 7.096, 5.075], ["Mo", -1.107, 4.408, 5.55], ["Mo", 3.351, 1.721, 6.026], ["Mo", 1.119, 6.422, 6.504], ["Mo", 1.123, 3.733, 6.969], ["Mo", 1.122, 1.057, 7.441], ["Mo", -1.105, 5.746, 7.928], ["Mo", 3.348, 3.059, 8.415], ["Mo", 3.349, 0.386, 8.874], ["Mo", 1.123, 5.068, 9.355], ["Mo", 1.123, 2.396, 9.831], ["Mo", -1.114, 7.12, 10.26], ["Mo", -1.099, 4.393, 10.792], ["Mo", 3.34, 1.753, 11.287], ["Mo", 1.128, 6.417, 11.611], ["Mo", 1.055, 3.727, 12.285], ["Mo", 1.101, 1.095, 12.633], ["Mo", -1.071, 5.779, 13.004], ["Mo", 3.29, 0.129, 13.964], ["Mo", 3.259, 2.6, 14.159], ["Cl", 1.806, 4.754, 14.379], ["Mo", 1.002, 0.537, 15.362], ["Mo", 0.926, 3.073, 15.808], ["Mo", 0.913, 5.898, 16.337], ["Mo", 3.186, 1.161, 16.733], ["Mo", 3.192, 3.821, 17.218], ["Mo", -1.284, 6.516, 17.66], ["Mo", 0.944, 1.823, 18.165], ["Mo", 0.944, 4.524, 18.61], ["Mo", 0.941, 7.217, 19.123], ["Mo", 3.176, 2.518, 19.561], ["Mo", -1.284, 5.196, 20.055], ["Mo", 0.949, 0.488, 20.518], ["Mo", 0.948, 3.181, 20.995], ["Mo", 0.946, 5.863, 21.479], ["Mo", 3.175, 1.167, 21.966], ["Mo", 3.175, 3.85, 22.421], ["Mo", -1.282, 6.543, 22.908], ["Mo", 0.946, 1.844, 23.381]], "upper_crystal": {"fills_the_heights_above_A": 23.611, "vectors_A": [[4.4559, 0.0, 0.0], [2.2279, 7.3892, 0.0], [0.0, 2.687, 0.475]], "atoms_A": [["Mo", 0.946, 3.19, 20.999]]}}, "run_times": ["r²SCAN relaxation between two leads, in our DFT code (70 atoms): 14 s on one H200.", "r²SCAN relaxation of a bicrystal and its third vector, in our DFT code, 2 runs (168 to 169 atoms): 177 to 400 s each on 32 vCPUs (AMD EPYC).", "r²SCAN relaxation between two leads, in our DFT code, 2 runs (71 to 211 atoms): 394 to 1,857 s each on 32 vCPUs (Intel Xeon).", "r²SCAN transmission in our DFT code, 2 runs (105 to 313 atoms): 107 to 807 s each on one H100.", "PBEsol transmission in our DFT code, 2 runs (105 to 313 atoms): 143 to 694 s each on one H100.", "LAK transmission in our DFT code, 2 runs (105 to 313 atoms): 159 to 1,141 s each on one H100.", "r²SCAN transmission in our DFT code (104 atoms): 1,622 s on 32 vCPUs (Intel Xeon).", "PBEsol transmission in our DFT code (104 atoms): 941 s on 32 vCPUs (Intel Xeon).", "LAK transmission in our DFT code (104 atoms): 2,989 s on 32 vCPUs (Intel Xeon).", "r²SCAN relaxation of a bicrystal and its third vector, in our DFT code, 2 runs (56 to 57 atoms): 43 to 517 s each on 16 vCPUs (AMD EPYC, Intel Xeon)."]}